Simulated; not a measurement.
{"formula": "CuAlO2", "space_group": "R-3m", "property": "point defect", "of": {"defect": "N on O's site"}, "method": {"name": "HSE06 supercell at one k-point, with the atoms held where r²SCAN left them after a search in PBEsol, and corrected for its size", "program": "VASP 6.6.1, with our DFT code for the band gap and the permittivities, and pydefect 0.10.1 for the correction", "known_error": "Only two deep acceptors' levels were checked, which were 0.06 and 0.13 eV deeper than measured; it binds localised holes less deeply than our study in r²SCAN, by up to 2 eV in the widest gaps."}, "notes": ["Charges from +1 to −1 were calculated, in a supercell of 80 atoms whose images lie 9.9 Å apart. There, at one mean-value k-point, away from Γ, VASP relaxed six defect structures with PBEsol, and then, with r²SCAN, the best at each charge that the defect held. A relaxation stops, often at its first step in the second functional, once it is predicted to gain under 4 meV more in the first or 8 meV in the second, and that gain is counted. One that runs out of steps may have up to 50 meV left. The size correction (after Kumagai and Oba) uses a static permittivity of 6.7 to 10.2 by axis.", "Only the nearest neighbours are listed, so longer bonds may be left out.", "The remaining notes are on the crystal's structure and ground state.", "r²SCAN puts Cu's and Ag's filled d levels too high, so such a compound's gap is typically 0.8 to 1.5 eV too narrow, and can close."], "caution": "Some of these results are doubtful; see the notes after them.", "structure": {"cell": {"a": 2.845, "c": 16.943}, "sites": [["Cu", "3a", 0, 0, 0], ["Al", "3b", 0, 0, 0.5], ["O", "6c", 0, 0, 0.1098]], "relaxed_in": "r²SCAN", "starting_structure": "a calculated one from the Materials Project"}, "values": {"host_band_gap_eV": 3.48, "stable_charges": [0, -1], "further_charges_may_be_stable": true, "transition_levels": [{"charges": "0/-1", "above_valence_band_eV": 0.74, "below_conduction_band_eV": 2.74}]}, "ground_state": {"method": "r²SCAN", "program": "our DFT code", "energy_above_hull_meV_per_atom": 0, "magnetic_order": "none"}, "notes_on_the_results": {"notes": ["VASP then ran HSE06 on three of the defect's structures and on the perfect cell, with the atoms held. Those are the states that were stable in r²SCAN or might become so, and the hybrid hasn't tested any other charge. The valence-band top is the perfect cell's highest level, moved by r²SCAN's step from its k-point to the true top, and the gap of 3.5 eV is HSE06's by our DFT code.", "As the Fermi level rises through the gap, the defect's charge goes from 0 to −1. (0/−1) lies 0.74 eV above the valence-band top and 2.74 eV below the conduction-band bottom. No positive state was found to be stable in the gap (but no starting structure put a second hole into the first one's distortion).", "Counting from the valence-band top, the study from r²SCAN's energies, in the same gap, has (0/−1) at 0.77 eV. That study's energy at a charge of 0 isn't plain r²SCAN's, whose self-interaction tends to spread a carrier. The trapped hole's energy is taken from its orbital, as calculated in the same structure without that carrier. Not all of that study's levels are settled.", "At a charge of −1, it has 1 Cu at 1.81 Å and 3 Al at 1.88 Å, where O had 1 Cu at 1.86 Å and 3 Al at 1.90 Å. At a charge of 0, with one unpaired electron and 39% of the atoms' spin on one Cu, it has 1 Cu at 1.79 Å and 3 Al at 1.90 Å, where O had 1 Cu at 1.86 Å and 3 Al at 1.90 Å.", "With self-interaction taken out, the study in r²SCAN traps a hole 0.77 eV from the valence-band top, at a charge of 0. Methods can differ by half an eV or more on such a carrier, even on one structure.", "HSE06 often makes so wide a gap too narrow, by a few tenths of an eV or, in the widest, by over 2 eV, so levels may lie further from one edge or both than is given, and one just inside the true gap may be missed."]}, "run_times": {"this_property": ["Our DFT code, r²SCAN single point (4 atoms, 256 k-points): 4 s on 4 vCPUs (Intel Xeon).", "Our DFT code, HSE06 single point with band energies (4 atoms, 256 k-points, bands at 5 k-points): 23 s on 16 vCPUs (AMD EPYC).", "Our DFT code, r²SCAN single point with band energies (4 atoms, 500 k-points, bands at 4 k-points): 5 s on 4 vCPUs (AMD EPYC).", "Our DFT code, r²SCAN DFPT Γ-point phonons, permittivity and Born charges with their ground state (4 atoms, 400 k-points, further k-points of its own for the field's response): 13 s on 4 vCPUs (AMD EPYC).", "pydefect, finite-size charge corrections, 11 runs: 2 to 4 s each on 4 vCPUs, summing to 32 s.", "Its runs, timed or not, include those on the perfect crystal, and the semilocal search for the defect's structures."]}}